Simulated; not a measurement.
{"material": "amorphous SiO₂/largely crystalline HfO₂ with an oxide layer of 50% Pb and 50% Ti", "family": "dipole layers between amorphous silica and largely crystalline hafnia", "design": {"dopant": "Ti", "codopant": "Pb", "share": 50}, "added_cations_1e14_per_cm2": {"Pb": 3.63, "Ti": 3.63}, "method": "Learned potentials made this structure. NEP89 quenched the two films, and PET-MAD relaxed them, and then, with every mass set to 25 u, melted the middle of the stack at 5000 K, held it at 3200 K for 4.5 ps, cooled it to 1400 K in 9 ps and then to 100 K, and relaxed it. r²SCAN at 500 eV (PAW, Γ point, dipole correction) then relaxed it for up to 12 steps, towards 0.12 eV/Å. Atoms tagged 0 stayed where the potentials put them, and those tagged 2 moved as one body. The undoped stacks' and crystalline oxides' values were calculated beforehand in the DFT code, with the same PAW files. A threshold shift is the vacuum step of a blank, which is the same stack with a layer of HfO₂, less this stack's.", "check_against_measurements": "This method missed its check: for six elements, differences between mean shifts were 0.32 V off, where 0.25 was allowed and predicting no change gives 0.44. That supports a large change's direction, and not its size. The other quantities are unchecked. No measured shift was compared for Pb. Measured with Ti alone, in other stacks: about +0.25 V for 1 nm of its oxide (Maeng et al., Applied Physics Letters 96, 082905, 2010).", "limits": "There is no silicon channel, gate metal or fixed charge, and the layer was put at the interface by hand. The potentials have no explicit long-range electrostatics. PET-MAD's energies favour large dipoles more than r²SCAN's do, so it probably exaggerates differences between layers. The slab's free faces can set its gap. The melt's height is fixed by an assumed volume for each oxide, which the added thickness mostly repeats.", "note": "This is one small glass. Its step scatters from glass to glass by 0.6 to 1.2 V, depending on the layer, so only the mean of many is a prediction. A state's shares are as the DFT code divides it among the atoms, and another division would give other shares.", "zero_of_the_shifts": "The blank only adds HfO₂ to HfO₂, which should shift nothing, yet its vacuum step lies 0.26 ± 0.05 V from that of the stack with no layer, for an unknown cause. So the zero of these shifts is unsure by about that much, and those from the blank were mostly more negative than the measured ones.", "threshold_shift_of_all_cells_V": {"mean": -0.456, "standard_error": 0.061, "cells": 127, "mean_from_the_stack_with_no_layer": -0.196}, "r2SCAN": {"vacuum_step_hafnia_less_silica_eV": -2.084, "slab_gap_eV": 1.919, "highest_filled_state_shares": {"Si": 0.05, "O": 0.76, "Hf": 0.0, "Ti": 0.0, "Pb": 0.2}, "lowest_empty_state_shares": {"Si": 0.0, "O": 0.21, "Hf": 0.06, "Ti": 0.73, "Pb": 0.0}, "threshold_shift_V": 0.002, "largest_force_left_eV_per_angstrom": 0.113, "dopants": {"Pb": {"effective_coordination_number": 3.94, "oxygen_bond_angstrom": 2.377, "share_of_its_oxygens_on_Si": 0.78, "share_of_its_oxygens_on_Hf": 0.33}, "Ti": {"effective_coordination_number": 3.93, "oxygen_bond_angstrom": 1.841, "share_of_its_oxygens_on_Si": 0.38, "share_of_its_oxygens_on_Hf": 0.56}}, "Si_O_Si_bridges": 39, "oxygens_on_one_Si": 18, "O_O_bonds": 0}, "structure_from_the_learned_potentials": {"cell_angstrom": [10.5, 10.5, 29.0], "elements": "Si Si Si O O Si O Si O O O O O Si O Si O Si O O O Si O O Si O O O O O Si Si Si O Si Si O Si O O O O Si O Si O O O O O Si Si O O O Si Si O O O Si O O Si O O O O O O O O Hf O O O Hf O O O O O O O O O O O Hf Hf O O O O Hf O Hf Hf Hf Hf Hf O O O O Hf O Hf O Hf Hf O O O O Hf O O Hf O Hf Hf Hf O O Hf Hf O Hf Hf O O O O Hf O O O O O O O O O O O Ti Pb O O Ti O O Pb O O O Ti Pb O Pb Ti O O", "tags": "10000010011110101010001000001111110011000001101000111111111011110110100012221221221222211111122111212121121212221121112221122111221221211122122111111111111111111111", "positions_angstrom": [[5.146, 5.005, 11.342], [4.351, 6.326, 8.689], [2.448, 8.462, 7.84], [2.838, 4.144, 6.0], [7.627, 9.33, 5.142], [5.653, 1.527, 7.589], [5.237, 0.675, 8.934], [7.677, 0.293, 5.836], [6.146, 0.677, 6.27], [7.286, 8.39, 15.551], [3.856, 8.003, 16.013], [4.295, 5.938, 10.303], [1.543, 5.983, 15.634], [7.079, 5.138, 5.942], [4.935, 5.572, 12.859], [1.261, 4.443, 6.25], [1.203, 3.55, 10.325], [0.442, 7.311, 6.19], [4.239, 9.166, 10.552], [1.574, 8.473, 6.456], [0.241, 3.421, 5.448], [9.214, 2.897, 5.765], [0.229, 0.1, 11.322], [8.537, 1.519, 5.106], [8.112, 7.9, 5.772], [5.745, 7.101, 8.53], [7.882, 7.853, 7.393], [10.353, 6.924, 7.641], [9.209, 4.256, 9.854], [8.062, 10.126, 11.384], [0.105, 7.544, 9.159], [9.454, 10.193, 10.495], [9.378, 5.222, 13.556], [0.379, 6.139, 9.943], [7.291, 6.694, 8.382], [4.309, 4.074, 6.678], [3.634, 8.731, 13.285], [8.255, 5.287, 10.672], [3.362, 9.729, 8.188], [4.557, 2.524, 6.991], [8.149, 4.062, 5.381], [8.451, 0.153, 7.254], [8.473, 1.536, 8.123], [9.614, 8.722, 9.735], [3.864, 10.434, 9.547], [7.405, 5.312, 7.534], [1.498, 8.354, 9.126], [3.285, 7.091, 7.754], [7.002, 2.208, 8.192], [9.685, 7.836, 5.338], [3.841, 9.103, 14.849], [1.356, 4.626, 14.731], [8.073, 6.628, 9.77], [4.703, 3.445, 11.764], [10.414, 4.911, 20.244], [1.442, 10.008, 16.426], [5.356, 0.828, 13.807], [9.022, 1.034, 9.548], [0.6, 3.582, 15.702], [4.376, 4.826, 8.113], [4.754, 9.07, 12.078], [6.717, 4.76, 10.869], [5.082, 0.214, 12.332], [0.368, 4.54, 9.445], [0.984, 4.418, 7.869], [2.963, 1.023, 10.193], [8.459, 3.988, 13.988], [9.368, 2.627, 7.363], [2.853, 4.215, 14.333], [7.318, 6.586, 5.208], [1.026, 5.926, 5.612], [5.529, 4.662, 5.753], [10.455, 7.047, 16.266], [3.812, 6.47, 22.072], [6.299, 1.224, 23.831], [3.812, 9.97, 22.073], [7.985, 3.341, 18.87], [6.341, 6.471, 21.874], [1.094, 6.466, 21.895], [4.943, 4.835, 20.211], [6.298, 4.722, 23.828], [3.5, 1.216, 23.892], [0.479, 8.872, 15.815], [8.739, 8.218, 23.894], [1.054, 4.717, 23.851], [6.299, 8.227, 23.824], [9.068, 2.963, 22.08], [2.097, 9.472, 17.823], [3.857, 8.419, 18.407], [1.216, 10.01, 19.683], [4.965, 8.146, 20.138], [2.381, 4.185, 19.59], [6.038, 8.19, 12.333], [6.341, 9.977, 21.87], [2.351, 6.468, 23.474], [8.774, 7.022, 17.48], [1.875, 6.232, 19.761], [0.873, 2.808, 19.836], [10.186, 1.215, 22.374], [8.638, 9.923, 19.735], [7.592, 9.968, 23.459], [2.384, 8.27, 19.92], [1.095, 9.968, 21.894], [8.146, 3.599, 16.95], [2.212, 1.385, 19.579], [2.35, 2.966, 23.474], [10.08, 9.896, 18.468], [10.183, 4.715, 22.377], [4.237, 1.865, 14.385], [7.592, 6.468, 23.461], [2.35, 9.968, 23.475], [9.068, 9.966, 22.078], [5.757, 7.18, 17.819], [2.748, 10.242, 15.409], [6.343, 2.966, 21.872], [4.129, 3.03, 19.478], [4.874, 1.273, 20.139], [7.817, 1.333, 19.504], [7.591, 2.965, 23.46], [3.499, 8.218, 23.891], [4.93, 4.72, 22.355], [6.063, 0.907, 18.506], [9.302, 6.604, 19.464], [1.096, 2.962, 21.892], [3.814, 2.969, 22.076], [7.384, 2.869, 15.211], [6.092, 6.51, 19.778], [7.758, 5.232, 19.524], [4.929, 8.221, 22.353], [4.931, 1.22, 22.354], [0.558, 6.57, 18.308], [1.055, 8.219, 23.852], [8.738, 4.715, 23.892], [10.0, 2.818, 18.403], [10.184, 8.218, 22.376], [7.278, 9.796, 18.145], [5.175, 10.084, 14.872], [10.194, 8.293, 20.331], [1.055, 1.219, 23.851], [8.741, 1.214, 23.893], [7.735, 7.884, 19.788], [9.069, 6.467, 22.082], [3.498, 4.719, 23.889], [10.282, 1.015, 20.362], [3.301, 6.464, 18.358], [6.016, 1.57, 16.494], [4.227, 1.227, 16.314], [6.862, 1.564, 11.084], [4.559, 10.27, 17.651], [8.82, 5.796, 12.126], [4.502, 3.921, 13.614], [9.419, 6.399, 14.692], [0.45, 4.805, 13.398], [1.616, 1.838, 11.678], [8.934, 1.54, 15.554], [0.93, 1.004, 16.625], [3.721, 2.442, 17.514], [10.142, 2.302, 16.538], [4.093, 5.766, 16.308], [5.722, 4.019, 14.924], [8.032, 8.51, 13.096], [7.272, 8.149, 17.197], [6.026, 3.026, 18.634], [6.778, 1.542, 13.689]]}, "structure_after_r2SCAN": {"cell_angstrom": [10.5, 10.5, 29.0], "elements": "Si Si Si O O Si O Si O O O O O Si O Si O Si O O O Si O O Si O O O O O Si Si Si O Si Si O Si O O O O Si O Si O O O O O Si Si O O O Si Si O O O Si O O Si O O O O O O O O Hf O O O Hf O O O O O O O O O O O Hf Hf O O O O Hf O Hf Hf Hf Hf Hf O O O O Hf O Hf O Hf Hf O O O O Hf O O Hf O Hf Hf Hf O O Hf Hf O Hf Hf O O O O Hf O O O O O O O O O O O Ti Pb O O Ti O O Pb O O O Ti Pb O Pb Ti O O", "tags": "10000010011110101010001000001111110011000001101000111111111011110110100012221221221222211111122111212121121212221121112221122111221221211122122111111111111111111111", "positions_angstrom": [[5.165, 5.028, 11.308], [4.351, 6.326, 8.689], [2.448, 8.462, 7.84], [2.838, 4.144, 6.0], [7.627, 9.33, 5.142], [5.653, 1.527, 7.589], [5.241, 0.676, 8.932], [7.677, 0.293, 5.836], [6.146, 0.677, 6.27], [7.381, 8.569, 15.382], [3.898, 8.143, 15.971], [4.283, 5.952, 10.3], [1.637, 6.122, 15.511], [7.079, 5.138, 5.942], [4.96, 5.605, 12.823], [1.261, 4.443, 6.25], [1.194, 3.548, 10.332], [0.442, 7.311, 6.19], [4.212, 9.182, 10.525], [1.574, 8.473, 6.456], [0.241, 3.421, 5.448], [9.214, 2.897, 5.765], [0.275, 0.122, 11.29], [8.537, 1.519, 5.106], [8.112, 7.9, 5.772], [5.745, 7.101, 8.53], [7.882, 7.853, 7.393], [10.353, 6.924, 7.641], [9.214, 4.258, 9.826], [8.103, 10.169, 11.371], [0.108, 7.54, 9.158], [9.494, 10.212, 10.481], [9.467, 5.271, 13.482], [0.381, 6.136, 9.94], [7.291, 6.694, 8.382], [4.309, 4.074, 6.678], [3.677, 8.782, 13.239], [8.277, 5.301, 10.639], [3.362, 9.729, 8.188], [4.557, 2.524, 6.991], [8.149, 4.062, 5.381], [8.451, 0.153, 7.254], [8.473, 1.536, 8.123], [9.625, 8.729, 9.742], [3.855, 10.457, 9.531], [7.405, 5.312, 7.534], [1.501, 8.348, 9.127], [3.285, 7.091, 7.754], [7.002, 2.208, 8.192], [9.685, 7.836, 5.338], [3.889, 9.213, 14.78], [1.425, 4.739, 14.652], [8.098, 6.647, 9.755], [4.726, 3.473, 11.723], [10.532, 5.137, 20.11], [1.491, 10.159, 16.298], [5.429, 0.87, 13.717], [9.047, 1.052, 9.54], [0.603, 3.754, 15.631], [4.376, 4.826, 8.113], [4.786, 9.089, 12.022], [6.735, 4.788, 10.842], [5.151, 0.224, 12.261], [0.375, 4.537, 9.437], [0.984, 4.418, 7.869], [2.96, 1.06, 10.163], [8.586, 3.999, 13.877], [9.368, 2.627, 7.363], [2.917, 4.239, 14.349], [7.318, 6.586, 5.208], [1.026, 5.926, 5.612], [5.529, 4.662, 5.753], [10.544, 7.192, 16.14], [3.931, 6.689, 21.931], [6.418, 1.443, 23.69], [3.931, 10.188, 21.933], [8.083, 3.533, 18.726], [6.46, 6.689, 21.733], [1.213, 6.685, 21.754], [5.063, 5.054, 20.083], [6.417, 4.94, 23.688], [3.618, 1.435, 23.751], [0.53, 9.026, 15.678], [8.858, 8.437, 23.754], [1.172, 4.936, 23.71], [6.418, 8.446, 23.683], [9.187, 3.182, 21.939], [2.156, 9.62, 17.687], [3.948, 8.59, 18.268], [1.309, 10.188, 19.537], [5.074, 8.348, 20.001], [2.493, 4.371, 19.456], [6.056, 8.183, 12.237], [6.46, 10.196, 21.729], [2.469, 6.686, 23.334], [8.872, 7.242, 17.354], [1.981, 6.42, 19.619], [0.998, 2.992, 19.69], [10.305, 1.434, 22.234], [8.734, 10.142, 19.594], [7.71, 10.187, 23.318], [2.49, 8.453, 19.79], [1.214, 10.187, 21.753], [8.233, 3.717, 16.807], [2.294, 1.549, 19.437], [2.469, 3.185, 23.334], [10.157, 10.113, 18.317], [10.302, 4.934, 22.236], [4.31, 1.92, 14.272], [7.71, 6.687, 23.321], [2.469, 10.186, 23.334], [9.187, 10.185, 21.937], [5.876, 7.384, 17.681], [2.806, 10.369, 15.295], [6.462, 3.185, 21.731], [4.26, 3.263, 19.349], [4.971, 1.499, 20.014], [7.902, 1.54, 19.36], [7.71, 3.183, 23.32], [3.618, 8.436, 23.75], [5.049, 4.939, 22.214], [6.143, 1.092, 18.378], [9.41, 6.815, 19.325], [1.215, 3.18, 21.752], [3.933, 3.188, 21.935], [7.476, 2.921, 15.091], [6.216, 6.73, 19.631], [7.872, 5.438, 19.352], [5.048, 8.44, 22.212], [5.05, 1.438, 22.214], [0.667, 6.759, 18.155], [1.174, 8.438, 23.711], [8.856, 4.933, 23.752], [10.094, 3.01, 18.298], [10.303, 8.436, 22.236], [7.351, 9.98, 18.034], [5.238, 10.158, 14.806], [10.315, 8.516, 20.186], [1.174, 1.438, 23.711], [8.86, 1.433, 23.752], [7.852, 8.082, 19.686], [9.188, 6.686, 21.942], [3.616, 4.938, 23.749], [10.372, 1.212, 20.226], [3.425, 6.618, 18.252], [6.071, 1.698, 16.377], [4.269, 1.384, 16.212], [6.907, 1.596, 11.008], [4.613, 10.462, 17.555], [8.856, 5.833, 12.076], [4.55, 3.951, 13.566], [9.479, 6.436, 14.633], [0.552, 4.912, 13.298], [1.645, 1.865, 11.671], [8.999, 1.591, 15.504], [1.038, 1.175, 16.506], [3.816, 2.63, 17.395], [10.196, 2.423, 16.451], [4.175, 5.892, 16.189], [5.812, 4.067, 14.833], [8.076, 8.474, 12.951], [7.374, 8.36, 17.036], [6.122, 3.222, 18.487], [6.844, 1.591, 13.596]]}, "run_times": ["melt and quench of 2 cells with the learned potential PET-MAD, 64 runs (164 atoms): 3,334 to 6,077 s each on 4 vCPUs (AMD EPYC).", "r²SCAN relaxation, 127 runs (164 atoms): 115 to 1,108 s each on 16 vCPUs (AMD EPYC, Intel Xeon).", "HSE06 single point, 4 runs (164 atoms): 477 to 693 s each on 16 vCPUs (AMD EPYC)."]}